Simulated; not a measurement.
{"fragment": "HCOO", "formula": "CHO2", "face": "Rh(100)", "about": "Part of a network of reactions for the thermal atomic layer deposition of Rh on itself. The slab was cut from the crystal at rev-vdW-DF2's lattice (a = 3.811 Å), and is 7.6 Å thick, with its lowest 60% of atoms held. In rev-vdW-DF2 its surface energy is 14% above that of the lowest face that was tried, (111). In rev-vdW-DF2's tests of this slab with Cl, CO and an adatom, a finer k-mesh than the energies' moved an energy of adsorption by up to 0.01 eV (0.6%), a wider cell (where the site was the same) by 0.007 eV (0.4%), and more held layers by 0.02 eV (1.1%), where the percentages are of those energies' mean size.", "method": "Plane-wave PAW DFT. rev-vdW-DF2 made the structures and vibrations, from starts that learned potentials proposed, and r²SCAN+rVV10, optB88-vdW and RPBE are single points on those structures. optB88-vdW is close kin to rev-vdW-DF2, so their agreement shows little, and RPBE has no dispersion, so it binds large fragments too weakly. A star marks what is adsorbed. Each fragment is alone in its cell on a clean face, where a film that grows is crowded and rough. Energies are electronic, with no zero-point energy unless they say so. The slab is Rh80, with its lowest 48 atoms held, in a cell of 1.16 nm² by 25 Å, with a dipole correction. Its k-mesh is 2×2 shifted for structures and 3×3 for energies, which are extrapolated from a Gaussian smearing of 0.2 eV. Each energy had a search for lower electronic states. rev-vdW-DF2's also tested for a magnet, and the other methods have spin only where it found one. Free molecules and solids were relaxed in rev-vdW-DF2 too, in cells and meshes of their own, and each method has one cutoff for them and the slab. Atoms count as bonded within 1.22 times the sum of their covalent radii plus 0.1 Å, and hollows of different stacking aren't told apart. Wavenumbers are with the slab held still, so by the reduced mass the stretch of a bond to one of its atoms is too low, by up to about half where that atom is much the lighter.", "search": "The learned potential PET-MAD relaxed 112 starts, which were made by docking it at random sites. It then tried 64 changes to the lowest. Another learned potential relaxed 144 more starts. DFT relaxed 4 of the proposed structures.", "known_errors": ["Against 9 binding energies of H, O and small molecules on Ru, Rh and Ir, derived from measurements, the mean absolute error was 0.33 eV (29% of the mean size) in rev-vdW-DF2, 0.49 (43%) in r²SCAN+rVV10, 0.33 (29%) in optB88-vdW and 0.29 (25%) in RPBE. In rev-vdW-DF2, all of them were too strong. RPBE's error is mostly that of NH₃ and two alkanes, which it binds too weakly or not at all. In rev-vdW-DF2, 7 differences between them of over 0.2 eV (0.61 on average) were 25% off, and 100% had the right sign. So rev-vdW-DF2 missed our pass mark (0.2 eV and 25%, with differences under 50% off and 85% right in sign). Trends between faces are barely tested. No measured case had a halogen, a precursor or a large ligand, or was on Mo or a compound.", "A random 75 early fragments were searched again, about three times as hard and from another seed. In rev-vdW-DF2 that found a state over 0.1 eV lower (3% of a mean formation energy) in 6 of them, by at most 0.8 eV. The larger ones among them had had about 50 to 65 starts on PET-MAD, where later ones have 112."], "first_starts_that_became_something_else_on_PET-MAD": {"CO2* + H*": 1}, "formation_energy_eV": {"reaction": "2 H2O(g) + CH4(g) → HCOO* + 3.5 H2(g)", "rev-vdW-DF2": 1.02, "r²SCAN+rVV10": 1.09, "optB88-vdW": 0.87, "RPBE": 1.84, "range": "0.97 eV, 80% of their mean size (0.22 eV without RPBE)", "signs": "agree"}, "in_rev-vdW-DF2": {"bonded": "O to 1 Rh (×2)", "bonds_to_the_slab_Å": {"O1–Rh(s)": [2.08], "O4–Rh(s)": [2.08]}, "own_bonds_Å": {"O1–C2": 1.26, "C2–H3": 1.11, "C2–O4": 1.26}, "bader_charge_e": -0.53, "bader_charges_e": {"O1": -1.09, "C2": 1.58, "H3": 0.08, "O4": -1.09}, "work_function_eV": {"clean": 5.37, "with_it": 5.12}, "d_band_centre_of_the_bonded_atoms_when_clean_eV": -1.69, "largest_move_of_a_slab_atom_Å": 0.09, "wavenumbers_cm-1": "55 89 117 303 315 339 733 959 1298 1317 1483 2946", "poses_and_their_eV_above_it_on_the_structures_mesh": [["O to 1 Rh (×2)", 0.0], ["O to 2 Rh (×2)", 0.08], ["O to 1 Rh (×2)", 0.24]], "structure_Å": "O1 0.00 0.00 2.15; C2 -1.14 0.00 2.70; H3 -1.14 0.01 3.81; O4 -2.27 0.00 2.15; Rh(s) 0.25 0.00 0.08; Rh(s) -2.53 0.00 0.08"}, "run_times": ["a search for a fragment's poses with the learned potential PET-MAD (84 atoms): 597 s on 16 vCPUs (Intel Xeon).", "relaxations with a learned potential, and not DFT (84 atoms): 22 s on one shared H100.", "rev-vdW-DF2 relaxation of a slab, 5 runs (80 to 84 atoms): 67 to 167 s each on 16 vCPUs (AMD EPYC, Intel Xeon).", "rev-vdW-DF2 single point on a slab, with a search for lower electronic states, 4 runs (80 to 84 atoms): 36 to 525 s each on 16 vCPUs (AMD EPYC).", "r²SCAN+rVV10 single point on a slab, with a search for lower electronic states, 2 runs (80 to 84 atoms): 157 to 647 s each on 16 vCPUs (AMD EPYC, Intel Xeon).", "optB88-vdW single point on a slab, with a search for lower electronic states, 2 runs (80 to 84 atoms): 88 to 129 s each on 16 vCPUs (Intel Xeon).", "RPBE single point on a slab, with a search for lower electronic states, 2 runs (80 to 84 atoms): 72 to 153 s each on 16 vCPUs (AMD EPYC, Intel Xeon).", "rev-vdW-DF2 force constants of an adsorbate by finite differences in the DFT code (84 atoms): 806 s on 16 vCPUs (AMD EPYC)."]}